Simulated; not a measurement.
{"material": "amorphous ZnSnO₃", "defect": "interstitial O", "method": "These results are calculated by density functional theory, in the hybrid HSE06 unless a key names another functional. The film is modelled by 6 periodic cells, with no surface, which were chosen from 8 for a low energy and a wide gap. First the learned potential PET-MAD-S 1.6 quenched them from the melt at about 60 K/ps, with springs to keep hot anions from pairing. r²SCAN then aged each by keeping whichever of over 100 local disturbances lowered it, and r²SCAN+rVV10 relaxed it to zero stress. Plain r²SCAN then relaxed its atoms once more. Each site is a random hollow of a cell. The film only relaxes about the defect, and isn't melted or annealed with it. The search can move the defect by a bond or more, and to another place at each charge. Our plane-wave PAW DFT code relaxed each charge at fixed volume and spin, first in r²SCAN (500 eV) from distorted starts and from the neighbouring charges' structures, and then in HSE06 (450 eV) from the best of those, at the k-point (¼, ¼, ¼), with Γ too for the band edges. Spin–orbit coupling and zero-point motion are left out. Charged cells have Kumagai and Oba's correction, and vertical levels that of Gake et al., both in our own code, with the film's dielectric constants from perturbation theory in r²SCAN, at Γ in one to three of its cells.", "known_error": "In our tests, mostly on vacancies, H and main-group guests in oxides and nitrides, a site's thermodynamic level in HSE06 moved by 0.05 eV in VASP at the same structures (root mean square), by 0.2 in a cell four times as large, and by 0.2 with 60% more starts, which moved a mean of six sites by 0.1. Most hardly moved, and a few by 1 eV or more. Those starts moved HSE06's vertical levels by 0.4 eV, and formation energies in both HSE06 and r²SCAN by 0.2, apart from two sites in Si₃N₄. Where we compared them, HSE06's gaps of such cells lay from about 1.5 eV under measured ones (SiO₂ and AlN) to about 1 over (Nb₂O₅), so whether a level near an edge is in a real film's gap isn't settled.", "check_against_measurements": "In HSE06, eleven vertical levels in amorphous oxides were 0.9 eV from measured absorption, photoemission and detrapping energies (root mean square), which misses our bar of 0.6, though an absorption also has the attraction that these leave out. The error in a change was 1.2 eV, against 2.1 for predicting none. HSE06's thermodynamic levels in two silicate glasses failed against redox potentials in melts: under 80% of pairs were in order, and changes were worse than predicting none. A melt compensates each charge and these cells don't, and the errors follow the defect's charge, by about 1 eV for each unit.", "definitions": "A level is the Fermi level at which two relaxed charges are equal in energy, whatever barrier lies between them. A vertical level keeps the atoms of its first charge, and has no attraction between electron and hole. Each method's edges are its own highest filled and lowest empty levels of the same cell with nothing added. They can be tail states, and they and the film's own traps can lie on the miscoordinated atoms that a fast quench leaves. U is the level at which a charge gains an electron less that at which it loses one. It is given only at sites where every carrier is on or beside the defect, so its mean needn't be the difference of the mean levels. A carrier counts as spread if under about half of it lies in a sphere of 15 atoms' volume. So small a cell can't hold a shallow, hydrogen-like state. A state with no unpaired electron is spin-restricted. Each method has its own state of each charge, which is the lowest that it found, except that one with a spread carrier has to be 0.7 eV lower to count, and one with a carrier trapped elsewhere 0.5 eV. Charges that weren't tried can be lower, as the film itself can trap further carriers. A bond is any contact within 0.45 Å of the covalent radii's sum that no third atom bridges at over 80°. Formation energies have the Fermi level at the method's own valence edge, and exchange atoms with O₂ molecules. They leave out what the glass itself gained, where undoing the defect shows a gain. An atom's spin or share is that in its Voronoi cell.", "charges_tried": ["+1", "0", "−1", "−2"], "site": "2 of 6", "place_angstrom": [0.6, 5.63, 9.01], "the_host_cells_atoms_by_number_of_bonds_in_r2scan": {"O": {"3": 45, "4": 18}, "Sn": {"5": 6, "6": 15}, "Zn": {"3": 1, "4": 16, "5": 4}}, "structure_before_relaxing_made_from_the_r2scan_host": {"lattice_angstrom": [[10.832, 0.157, 0.045], [0.161, 10.828, 0.126], [0.05, 0.124, 10.786]], "positions_angstrom": {"O1": [7.28, -0.57, 0.47], "O2": [10.28, 3.53, 4.04], "O3": [2.62, 6.85, 2.33], "O4": [10.74, 2.54, 8.62], "O5": [5.34, 1.03, 0.39], "O6": [4.28, 2.23, 5.21], "O7": [0.46, 10.65, 7.97], "O8": [9.92, 6.3, 5.51], "O9": [4.39, 8.04, 4.31], "O10": [1.92, 6.47, 4.87], "O11": [2.83, 9.47, 8.55], "O12": [0.17, 2.83, 1.3], "O13": [7.66, 4.17, 1.11], "O14": [9.12, 6.74, 0.62], "O15": [7.57, 5.59, 3.53], "O16": [1.75, 1.35, 4.8], "O17": [0.41, 8.41, 3.28], "O18": [4.75, 5.29, 4.32], "O19": [4.87, 3.87, 10.19], "O20": [6.71, 4.65, 6.32], "O21": [9.94, 0.94, 10.78], "O22": [2.7, 4.18, 1.03], "O23": [7.06, 5.13, 9.09], "O24": [1.08, 6.51, 10.76], "O25": [10.76, 5.83, 2.49], "O26": [5.93, 1.9, 8.03], "O27": [9.7, 0.95, 5.51], "O28": [4.84, 3.27, 2.33], "O29": [9.82, 4.44, -0.44], "O30": [8.26, 7.7, 7.91], "O31": [2.02, 3.95, 3.64], "O32": [3.64, 6.99, 9.78], "O33": [3.99, 10.4, 5.9], "O34": [1.18, 4.23, 6.24], "O35": [2.93, 9.92, 3.08], "O36": [1.48, 7.09, 7.54], "O37": [-1.18, 8.91, 6.09], "O38": [4.21, 9.32, 0.66], "O39": [2.71, 1.56, 2.23], "O40": [9.89, 5.79, 8.17], "O41": [9.67, 9.1, 1.05], "O42": [6.54, 8.41, 2.37], "O43": [10.62, 8.41, 9.11], "O44": [4.95, 7.73, 7.36], "O45": [5.39, 0.21, 3.29], "O46": [6.78, 7.31, 10.35], "O47": [8.55, 10.86, 8.56], "O48": [5.07, 6.04, 1.7], "O49": [1.81, 4.07, 9.32], "O50": [3.94, 4.8, 7.3], "O51": [1.45, 9.39, 5.44], "O52": [8.63, 10.2, 3.62], "O53": [1.51, 9.02, 11.17], "O54": [6.7, 10.35, 6.12], "O55": [0.16, 11.2, 2.95], "O56": [2.75, 1.19, 10.45], "O57": [2.77, 1.43, 7.46], "O58": [6.71, 7.42, 5.26], "O59": [8.24, 1.8, 1.86], "O60": [7.07, 2.43, 4.32], "O61": [7.81, 2.42, 9.65], "O62": [5.51, -0.72, 8.87], "O63": [8.64, 2.92, 6.92], "Sn64": [5.4, 8.87, 5.83], "Sn65": [10.45, 10.08, 4.61], "Sn66": [9.1, 2.76, 0.29], "Sn67": [3.53, 0.73, 3.95], "Sn68": [3.55, 4.93, 2.71], "Sn69": [5.7, 10.12, 1.67], "Sn70": [0.89, 2.21, 3.1], "Sn71": [9.3, 10.88, 1.84], "Sn72": [7.09, 3.52, 8.0], "Sn73": [5.95, 6.79, 3.45], "Sn74": [2.37, 8.17, 3.92], "Sn75": [1.81, 7.9, 9.37], "Sn76": [9.7, 1.3, 7.5], "Sn77": [2.15, 10.49, 6.96], "Sn78": [0.85, 4.44, 0.28], "Sn79": [6.75, 0.69, 9.56], "Sn80": [0.47, 5.12, 4.43], "Sn81": [0.2, 7.51, 1.44], "Sn82": [3.96, 2.6, 11.47], "Sn83": [10.29, 7.51, 7.21], "Sn84": [8.54, 6.44, 9.51], "Zn85": [8.84, 2.72, 4.95], "Zn86": [5.46, 8.07, 9.18], "Zn87": [2.52, 2.88, 5.98], "Zn88": [5.37, 5.97, 6.77], "Zn89": [6.1, 5.05, 0.19], "Zn90": [3.61, 4.97, 9.21], "Zn91": [3.83, 7.4, 0.88], "Zn92": [5.63, 3.63, 4.93], "Zn93": [4.76, 1.12, 6.81], "Zn94": [10.32, 10.14, 9.84], "Zn95": [1.72, 2.03, 9.06], "Zn96": [7.82, 8.21, 0.88], "Zn97": [8.82, 5.42, 2.09], "Zn98": [2.51, 5.79, 6.59], "Zn99": [2.32, 10.43, 1.28], "Zn100": [7.88, -1.35, 7.1], "Zn101": [8.05, 5.95, 5.42], "Zn102": [3.93, 10.55, 9.74], "Zn103": [11.06, 4.34, 8.01], "Zn104": [6.79, 3.03, 2.44], "Zn105": [7.26, 11.3, 4.49], "O106": [0.6, 5.63, 9.01]}}, "gap_in_hse06_ev": 2.52, "gap_in_r2scan_ev": 1.28, "levels": [{"charges": "+1/0", "above_valence_edge_in_hse06_ev": 1.19, "below_conduction_edge_in_hse06_ev": 1.33, "above_valence_edge_in_r2scan_ev": 0.3}, {"charges": "0/−1", "above_valence_edge_in_hse06_ev": 2.65, "below_conduction_edge_in_hse06_ev": -0.14, "above_valence_edge_in_r2scan_ev": 1.31, "notes_on_hse06": ["Here it lies above the conduction edge, so charge −1 is at best metastable."]}, {"charges": "−1/−2", "above_valence_edge_in_hse06_ev": 1.4, "below_conduction_edge_in_hse06_ev": 1.12, "above_valence_edge_in_r2scan_ev": 0.61}, {"charges": "0/−2", "above_valence_edge_in_hse06_ev": 2.02, "below_conduction_edge_in_hse06_ev": 0.49, "above_valence_edge_in_r2scan_ev": 0.96}], "vertical_levels": [{"from_charge": "+1", "to_charge": "0", "above_valence_edge_in_hse06_ev": 2.95, "below_conduction_edge_in_hse06_ev": -0.44, "notes_on_hse06": ["Here it lies within the conduction band."]}, {"from_charge": "−1", "to_charge": "−2", "above_valence_edge_in_hse06_ev": 2.87, "below_conduction_edge_in_hse06_ev": -0.35, "notes_on_hse06": ["Here it lies within the conduction band."]}, {"from_charge": "−2", "to_charge": "−1", "above_valence_edge_in_hse06_ev": 0.33, "below_conduction_edge_in_hse06_ev": 2.19}], "u_by_charge_in_hse06_ev": {"0": 1.47, "−1": -1.25}, "states_in_hse06": [{"charge": "+1", "unpaired_electrons": 1, "carriers": "on or beside the defect", "lowest_of_the_charges_tried_at_fermi_levels": "below 1.19 eV", "formation_energy_in_hse06_ev": 0.05, "formation_energy_in_r2scan_ev": 0.77, "correction_included_in_hse06_ev": 0.23, "bonds_of_the_added_O": "O at 1.30, Sn at 2.22, Zn at 2.29 Å", "O_atoms_that_moved_over_1.2_angstrom_and_may_have_moved_the_defect": 1, "new_bonds_between_anions": ["O32–O106 at 1.30 Å"], "atoms_with_most_spin": [{"atom": "O106", "spin": 0.47}, {"atom": "O32", "spin": 0.47, "from_the_added_atom_angstrom": 1.3, "bonds": "O at 1.30, Zn at 2.05 Å"}], "unpaired_electrons_tried_in_either_method": [1, 3], "starts": {"HSE06": 1, "r²SCAN": 31}, "largest_force_ev_per_angstrom": 0.036, "relaxed_positions_of_atoms_that_moved_over_0.15_angstrom": {"O30": [8.12, 7.74, 7.96], "O32": [4.28, 6.86, 10.06], "O36": [1.3, 7.16, 7.54], "O43": [10.4, 8.39, 9.15], "O46": [6.95, 7.32, 10.39], "O50": [3.8, 4.65, 7.04], "Sn75": [1.55, 7.97, 9.37], "Sn83": [10.14, 7.49, 7.17], "Zn86": [6.18, 8.14, 8.86], "Zn88": [5.21, 5.91, 6.59], "Zn90": [3.63, 4.36, 8.89], "Zn91": [3.84, 7.58, 1.1], "Zn94": [10.09, 10.15, 9.84], "Zn95": [1.64, 1.87, 9.1], "Zn98": [2.33, 5.8, 6.66], "O106": [3.28, 6.58, 9.28]}}, {"charge": "0", "unpaired_electrons": 0, "carriers": "on or beside the defect", "lowest_of_the_charges_tried_at_fermi_levels": "above 1.19 eV and below 2.02 eV", "formation_energy_in_hse06_ev": 1.24, "formation_energy_in_r2scan_ev": 1.07, "bonds_of_the_added_O": "O at 1.43, Zn at 2.04, Sn at 2.09 Å", "O_atoms_that_moved_over_1.2_angstrom_and_may_have_moved_the_defect": 1, "new_bonds_between_anions": ["O32–O106 at 1.43 Å"], "other_minima": [{"uncorrected_energy_over_this_in_hse06_ev": 0.13, "unpaired_electrons": 0}], "unpaired_electrons_tried_in_either_method": [0, 2], "starts": {"HSE06": 3, "r²SCAN": 25}, "largest_force_ev_per_angstrom": 0.019, "relaxed_positions_of_atoms_that_moved_over_0.15_angstrom": {"O30": [8.21, 7.61, 7.69], "O32": [4.37, 7.05, 9.97], "O36": [1.34, 7.23, 7.45], "O43": [10.4, 8.34, 9.14], "O46": [7.07, 7.64, 10.17], "O49": [1.76, 3.92, 9.3], "O50": [3.77, 4.62, 7.06], "O58": [6.78, 7.54, 5.1], "Sn75": [1.6, 7.89, 9.35], "Sn83": [10.2, 7.48, 7.09], "Zn86": [5.71, 8.17, 8.96], "Zn88": [5.13, 5.89, 6.56], "Zn90": [3.58, 4.58, 9.0], "Zn91": [3.89, 7.49, 0.99], "Zn94": [10.15, 10.13, 9.81], "Zn95": [1.65, 1.89, 9.09], "Zn98": [2.33, 5.81, 6.66], "O106": [3.24, 6.58, 9.23]}}, {"charge": "−1", "unpaired_electrons": 1, "carriers": "on or beside the defect", "formation_energy_in_hse06_ev": 3.89, "formation_energy_in_r2scan_ev": 2.38, "correction_included_in_hse06_ev": 0.07, "bonds_of_the_added_O": "Zn at 2.01, Sn at 2.05, Zn at 2.13, Sn at 2.33 Å", "O_atoms_that_moved_over_1.2_angstrom_and_may_have_moved_the_defect": 2, "atoms_with_most_spin": [{"atom": "O56", "spin": 0.72, "from_the_added_atom_angstrom": 5.0, "bonds": "Zn at 1.95, Zn at 1.95, Zn at 1.96 Å"}, {"atom": "O49", "spin": 0.17, "from_the_added_atom_angstrom": 2.8, "bonds": "Zn at 1.90, Sn at 2.04, Sn at 2.09 Å"}], "unpaired_electrons_tried_in_either_method": [1], "starts": {"HSE06": 1, "r²SCAN": 19}, "largest_force_ev_per_angstrom": 0.029, "relaxed_positions_of_atoms_that_moved_over_0.15_angstrom": {"O1": [7.14, -0.39, 0.52], "O3": [2.76, 6.83, 2.4], "O4": [11.24, 2.45, 7.79], "O5": [4.92, 0.89, 0.24], "O6": [4.2, 2.14, 5.32], "O7": [0.45, 10.51, 8.12], "O11": [2.75, 9.14, 8.73], "O12": [0.07, 3.11, 1.42], "O13": [7.81, 4.17, 1.12], "O17": [0.52, 8.56, 3.17], "O22": [2.85, 4.38, 1.02], "O23": [7.17, 5.21, 9.22], "O24": [1.0, 6.32, 11.02], "O25": [10.56, 6.07, 2.78], "O29": [10.21, 3.86, -0.86], "O30": [8.22, 7.74, 7.7], "O33": [3.94, 10.27, 5.86], "O36": [1.44, 7.31, 7.37], "O38": [4.42, 9.03, 0.53], "O41": [9.52, 9.07, 1.1], "O43": [10.48, 8.14, 9.19], "O46": [6.88, 7.65, 10.18], "O48": [5.22, 6.0, 1.7], "O49": [2.33, 2.66, 10.26], "O50": [4.06, 4.88, 7.22], "O53": [1.3, 8.87, 11.17], "O55": [0.2, 11.22, 2.8], "O56": [2.04, 0.33, 10.53], "O57": [2.77, 1.03, 7.52], "O61": [7.71, 2.43, 9.79], "O62": [5.34, -0.56, 8.72], "O63": [8.68, 2.87, 7.09], "Sn75": [1.72, 7.38, 9.39], "Sn77": [2.19, 10.05, 7.1], "Sn78": [1.11, 4.19, 0.0], "Sn81": [0.04, 7.45, 1.48], "Sn84": [8.53, 6.72, 9.42], "Zn86": [5.31, 8.18, 9.19], "Zn87": [2.09, 2.55, 6.23], "Zn90": [3.78, 4.91, 9.12], "Zn91": [3.86, 7.23, 0.86], "Zn92": [5.52, 3.57, 5.15], "Zn93": [4.71, 0.99, 6.93], "Zn94": [10.66, 9.96, 10.0], "Zn95": [1.53, 1.47, 9.03], "Zn99": [1.7, 10.33, 1.64], "Zn102": [3.82, 10.36, 9.9], "Zn104": [6.87, 3.18, 2.58], "O106": [1.78, 5.09, 8.99]}}, {"charge": "−2", "unpaired_electrons": 0, "lowest_of_the_charges_tried_at_fermi_levels": "above 2.02 eV", "formation_energy_in_hse06_ev": 5.29, "formation_energy_in_r2scan_ev": 2.99, "correction_included_in_hse06_ev": 0.27, "bonds_of_the_added_O": "Zn at 2.12, Sn at 2.13, Sn at 2.14, Zn at 2.16, Zn at 2.28 Å", "O_atoms_that_moved_over_1.2_angstrom_and_may_have_moved_the_defect": 1, "other_minima": [{"uncorrected_energy_over_this_in_hse06_ev": 0.2, "unpaired_electrons": 0}], "unpaired_electrons_tried_in_either_method": [0], "starts": {"HSE06": 3, "r²SCAN": 11}, "largest_force_ev_per_angstrom": 0.032, "relaxed_positions_of_atoms_that_moved_over_0.15_angstrom": {"O1": [7.21, -0.43, 0.48], "O3": [2.79, 6.82, 2.43], "O4": [10.96, 2.48, 8.37], "O5": [5.15, 1.01, 0.31], "O7": [0.41, 10.49, 8.09], "O11": [2.75, 9.18, 8.69], "O12": [0.21, 2.99, 1.31], "O22": [2.79, 4.33, 1.09], "O23": [7.18, 5.2, 9.23], "O24": [1.12, 6.44, 11.08], "O25": [10.6, 6.02, 2.72], "O29": [10.07, 4.26, -0.68], "O30": [8.2, 7.78, 7.71], "O36": [1.38, 7.48, 7.31], "O38": [4.41, 9.07, 0.59], "O40": [9.66, 5.79, 8.01], "O43": [10.45, 8.11, 9.2], "O46": [6.88, 7.63, 10.16], "O47": [8.43, 10.93, 8.5], "O48": [5.22, 6.0, 1.72], "O49": [2.45, 3.14, 9.89], "O50": [3.79, 4.68, 7.15], "O53": [1.28, 8.96, 11.14], "O56": [2.52, 0.71, 10.65], "O57": [2.7, 1.14, 7.47], "O62": [5.35, -0.56, 8.71], "Sn75": [1.72, 7.45, 9.36], "Sn77": [2.14, 10.14, 7.09], "Sn78": [1.1, 4.34, -0.02], "Sn81": [0.04, 7.49, 1.49], "Sn82": [3.83, 2.64, 11.39], "Sn84": [8.54, 6.69, 9.42], "Zn86": [5.31, 8.05, 9.13], "Zn87": [2.44, 2.78, 6.11], "Zn88": [5.13, 5.87, 6.52], "Zn89": [6.18, 4.92, 0.24], "Zn90": [3.64, 4.72, 9.09], "Zn91": [3.86, 7.23, 0.86], "Zn92": [5.63, 3.52, 5.04], "Zn93": [4.71, 0.94, 6.98], "Zn94": [10.64, 9.97, 9.98], "Zn95": [1.65, 1.54, 9.15], "Zn98": [2.26, 5.79, 6.75], "Zn99": [1.92, 10.39, 1.45], "Zn102": [3.82, 10.31, 9.88], "Zn103": [10.89, 4.36, 8.0], "O106": [1.63, 5.36, 8.9]}}]}